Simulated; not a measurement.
{"formula": "Ag2AlBO4", "space_group": "I-4", "property": "large polarons", "method": {"name": "r²SCAN, by Fröhlich's model and Feynman's solution of it, from the band masses, the Born charges and the vibrations at Γ", "program": "dft", "known_error": "In our tests on six simple semiconductors and halides, the electrons' coupling lay within 20% of the value that follows from measurements in five (listed by Devreese, arXiv:cond-mat/0004497) and was half of it in CuCl (whose measured phonon we took from memory), and holes, edges of d or f bands and compounds of Pb, Bi or Po weren't tested."}, "notes": ["Masses are in electron masses, at the polar phonons' energy from each band edge, and α is the Fröhlich coupling. The model leaves out short-range forces, which can trap a carrier whatever its α.", "Here k is in the reciprocal vectors of the cell that is given.", "The remaining notes are on the crystal's structure and ground state.", "r²SCAN puts Cu's and Ag's filled d levels too high, so such a compound's gap is typically 0.8 to 1.5 eV too narrow, and can close."], "caution": "Some of these results are doubtful; see the notes after them.", "values": {"electron_frohlich_coupling": 1.49, "electron_polaron_binding_meV": 86, "electron_polaron_mass_m_e": 0.53, "hole_frohlich_coupling": null, "hole_polaron_binding_meV": null, "hole_polaron_mass_m_e": null, "mean_longitudinal_polar_phonon_meV": 57}, "structure": {"cell": {"a": 4.837, "c": 7.427}, "sites": [["Ag", "2a", 0, 0, 0], ["Ag", "2c", 0, 0.5, 0.25], ["Al", "2b", 0, 0, 0.5], ["B", "2d", 0, 0.5, 0.75], ["O", "8g", 0.1141, 0.2762, 0.6354]], "relaxed_in": "r²SCAN", "starting_structure": "a calculated one from the Alexandria database"}, "ground_state": {"method": "r²SCAN", "program": "dft", "energy_above_hull_meV_per_atom": 71, "magnetic_order": "none"}, "notes_on_the_results": {"notes": ["ε∞ is 4.17 and ε₀ is 10.1, and 1/ε∞ − 1/ε₀, as a mean over directions, is 0.141. The longitudinal polar modes that screen most lie between 22 and 124 meV. One mean stands for them only roughly.", "Electrons, at Γ: the conductivity mass is 0.40, and α uses ⟨√m⟩² = 0.40. Summed over the polar modes, α is 1.49, and with a mean phonon of 57 meV the length √(ħ/2mω) is 12.9 Å. The polaron is bound by 86.2 meV, and its mass is 0.53.", "Holes, at the zone-boundary point k = (0.5, 0, 0.5): the conductivity mass is 4.4, and α uses ⟨√m⟩² = 6.6. Summed over the polar modes, α is 6.21, and with a mean phonon of 55 meV the length √(ħ/2mω) is 3.2 Å. The polaron is bound by 386 meV, and its mass is 930. With the band's anisotropy, the coupling is taken to add to the polaron's mass as α = 11.33 would in a round band. By direction and band, the masses run from about 1.8 to 180 or more, so one mass stands for them only roughly. The polaron's binding and mass are unsure, since so strongly coupled a carrier may well trap itself and hop, which a large polaron's model doesn't describe. None of these numbers for the holes counts as a value, since in r²SCAN another valley at a point near k = (0.61, 0.03, 0), or a flat stretch of the band, lies within 0.05 eV of their edge, and the model leaves that out.", "With so narrow a calculated gap, ε∞ and a light band's mass can be far off, and the polarons' values with them."]}, "run_times": {"this_property": ["r²SCAN DFPT Γ-point phonons, permittivity and Born charges with their ground state (8 atoms, 6×6×6 k-mesh, further k-points of its own for the field's response): 28 s on 16 vCPUs (AMD EPYC).", "r²SCAN single point with band energies, 3 runs (8 atoms, 5×5×5 k-mesh): from 7 s (bands at 15 k-points) to 17 s (bands at 189 k-points) on 4 vCPUs (AMD EPYC), summing to 34 s.", "Together these used 9.7 vCPU-minutes."]}}